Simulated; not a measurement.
{"formula": "MoFeP2", "space_group": "P6_3/mmc", "property": "magnetic ordering temperature, exchange couplings and magnons", "method": {"name": "r²SCAN linear response, with a classical Monte Carlo", "program": "The DFT code and UppASD 6.0.2"}, "notes": ["The spins are turned slightly, with all the electrons free to relax, and the energy is mapped on E = −Σ J e·e over pairs of unit vectors, so a positive J favours parallel spins.", "The Curie–Weiss temperature is much rougher than an ordering temperature, and can have the wrong sign where couplings compete.", "A coupling's neighbours are the number of such pairs that an atom of its first site has, on average.", "The remaining notes are on the crystal's structure and ground state.", "r²SCAN puts the magnetic metals Cr, Fe and Co too low in energy beside many of their compounds, so one that has been made can seem unstable, most of all where that element is among its competing phases.", "r²SCAN can give a metal moments that are too large, or that the real one lacks, and can choose the wrong order."], "caution": "Some of these results are doubtful; see the notes after them.", "structure": {"cell": {"a": 3.24, "c": 11.803}, "sites": [["Mo", "2b", 0, 0, 0.25], ["Fe", "2a", 0, 0, 0], ["P", "4f", "1/3", "2/3", 0.1164]], "relaxed_in": "r²SCAN", "starting_structure": "a calculated one from the Alexandria database"}, "values": {"neel_temperature_K": 367, "mean_field_temperature_K": 553, "curie_weiss_temperature_K": 472, "model_keeps_the_order": true, "magnon_bandwidth_meV": 321, "mean_spins_with_what_they_induce_μB": {"Fe": 1.69}, "chief_couplings": [{"pair": "Fe–Fe", "distance_Å": 3.24, "neighbours": 6, "spins": "parallel", "J_meV": 24.2}, {"pair": "Fe–Fe", "distance_Å": 5.61, "neighbours": 6, "spins": "parallel", "J_meV": -4.8}, {"pair": "Fe–Fe", "distance_Å": 5.9, "neighbours": 2, "spins": "opposed", "J_meV": -7.2}, {"pair": "Fe–Fe", "distance_Å": 6.48, "neighbours": 6, "spins": "parallel", "J_meV": 1.9}, {"pair": "Fe–Fe", "distance_Å": 6.73, "neighbours": 12, "spins": "opposed", "J_meV": 0.7}, {"pair": "Fe–Fe", "distance_Å": 8.57, "neighbours": 12, "spins": "parallel", "J_meV": 1.3}, {"pair": "Fe–Fe", "distance_Å": 9.72, "neighbours": 6, "spins": "parallel", "J_meV": -2.1}]}, "ground_state": {"method": "r²SCAN", "program": "dft", "energy_above_hull_meV_per_atom": 43, "magnetic_order": "antiferromagnetic"}, "notes_on_the_results": {"notes": ["In this calculation it is a metal.", "All of one atom's couplings add up to: Fe +143 meV. In such a sum each counts as positive where it favours this order. The model fades them out between 12 and 24 Å, and each sum is of the faded ones, though the chief couplings are given whole. In the model, parallel spins lie 11 meV per spin above this order, with the structure held.", "In the model this order is stable against every small turn, so no spiral, canting or other order lies lower.", "Couplings that oppose this order cancel 36% of those that favour it. The Monte Carlo's figure is sensitive to errors in that share.", "The magnons are from linear spin-wave theory without anisotropy, and long waves travel at 17 km/s in the fastest direction. The long waves' speed in the slowest direction couldn't be settled. But the long waves depend too much on distant couplings for that to be given as a value. The higher magnons would be broadened by the electrons' spin flips.", "The response is on a k-mesh of 1,125 points, with a smearing of 0.1 eV.", "A metal's distant couplings converge slowly. In our test on 142 metals of up to 16 atoms, by the force theorem, a k-mesh 1.5 times as fine, with the couplings faded out by 36 Å, changed the mean-field temperature by a median 1%. It changed those stiffnesses and magnon speeds that we would give as values by a median 3%, and one in ten by over 14%, and it reversed the order's stability against small turns in 9 of the metals."]}, "run_times": {"this_property": ["r²SCAN single point (8 atoms, 243 k-points, spin-polarised, light settings): 7 s on 4 vCPUs (AMD EPYC).", "r²SCAN single point with exchange couplings (8 atoms, 1,125 k-points, spin-polarised): 8.6 min on 8 vCPUs (Intel Xeon).", "UppASD, classical Heisenberg Monte Carlo temperature scan with the model's ground state and spin waves (2 spins and 1,070 couplings per cell, supercells of some thousands of spins): 10 min on 2 vCPUs (AMD EPYC).", "Together these used 90 vCPU-minutes."]}}